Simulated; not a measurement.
{"formula": "ScTiCu4ZnAl", "space_group": "P4/mmm", "property": "plasma frequency and Fermi velocity", "method": {"name": "r²SCAN", "program": "The DFT code and BoltzTraP2 26.3.1", "known_error": "In our tests on 28 metals, its plasma frequencies missed the measured ones by 13% in the median and were mostly too high, most of all in the magnets Fe and FeSn, at 1.7 and 2.6 times the measured."}, "notes": ["BoltzTraP2 interpolated the bands from 180 irreducible k-points. The sums over the Fermi surface are at 300 K, without spin–orbit coupling. The plasma frequency is Drude's, unscreened. All electrons are taken to have one mean free path λ, which isn't calculated. Correlations that make electrons heavier are left out."], "structure": {"cell": {"a": 4.295, "c": 5.994}, "sites": [["Sc", "1a", 0, 0, 0], ["Ti", "1d", 0.5, 0.5, 0.5], ["Cu", "4i", 0, 0.5, 0.264], ["Zn", "1b", 0, 0, 0.5], ["Al", "1c", 0.5, 0.5, 0]], "relaxed_in": "r²SCAN", "starting_structure": "a calculated one from the Open Quantum Materials Database"}, "values": {"plasma_frequency_eV": 4.28, "rms_fermi_velocity_1e5_m_per_s": 4.82, "resistivity_times_mean_free_path_1e-16_ohm_m2": 14.1, "lowest_plasma_frequency_eV": 4.28, "highest_plasma_frequency_eV": 4.29, "resistivity_times_mean_free_path_along_best_axis_1e-16_ohm_m2": 13.2, "resistivity_times_mean_free_path_along_worst_axis_1e-16_ohm_m2": 14.6}, "ground_state": {"method": "r²SCAN", "program": "dft", "energy_above_hull_meV_per_atom": 2, "magnetic_order": "none"}, "notes_on_the_results": {"notes": ["The plasma frequency is 4.28 eV in the ab plane and 4.29 along c, with a root mean square of 4.28. On their own k-mesh, these sums have 0.42 states per eV and atom at the Fermi level.", "The resistivity times λ is 14.6 × 10⁻¹⁶ Ω m² in the ab plane and 13.2 along c, with a harmonic mean of 14.1."]}, "run_times": {"this_property": ["r²SCAN single point with band energies, 2 runs (8 atoms, 392 k-points): 17 s (bands at 75 k-points) and 19 s (bands at 180 k-points) on 4 vCPUs (AMD EPYC).", "r²SCAN single point with band energies (8 atoms, 392 k-points, bands at 320 k-points): 10 s on 16 vCPUs (AMD EPYC).", "BoltzTraP2, band interpolation and Boltzmann transport, 2 runs (8 atoms, 5 bands): 4 s (180 irreducible k-points) and 5 s (75 irreducible k-points) on 4 vCPUs (AMD EPYC).", "Together these used 5.7 vCPU-minutes."]}}